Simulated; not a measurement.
{"formula": "Hf2Pt2In", "space_group": "P4/mbm", "property": "relaxed structure and formation energy", "method": {"name": "r²SCAN", "program": "dft", "known_error": "On alloys and other crystals with few anions or none in our tests, it missed measured formation enthalpies by 0.05 eV per atom and volumes by 1.5% on average. Its competing phases and elements may have used any of our builds. Put on one zero, their energies agreed within 0.13 meV per atom in nine of ten, but about one magnetic run in fifty ended in another state."}, "notes": ["A learned potential took the relaxation's first steps, and DFT finished it. No distortion of lower symmetry was looked for, except any that an order of spins or orbitals brings, so the crystal may be unstable against one.", "The values with spin–orbit coupling rest on a further run, with no atom moved. All the others leave it out.", "The hull is built from a list of measured and predicted phases of these elements, in the same method. Most of those were relaxed by a learned potential and then loosely by DFT, which in a few left the potential's cell as it was.", "In our tests the cohesive energies of 22 transition metals missed by 0.4 eV per atom on average, and a compound carries its elements' errors in proportion.", "The states at the Fermi level are averaged over about 0.1 eV.", "The formation energy is relative to hcp Hf, fcc Pt and tetragonal In."], "structure": {"cell": {"a": 7.558, "c": 3.349}, "sites": [["Hf", "4g", 0.1659, 0.6659, 0], ["Pt", "4h", 0.3689, 0.8689, 0.5], ["In", "2b", 0, 0, 0.5]], "relaxed_in": "r²SCAN", "before_relaxation": {"source": "a calculated one from the Open Quantum Materials Database", "space_group": "P4/mbm", "cell": {"a": 7.589, "c": 3.36}, "sites": [["Hf", "4g", 0.1657, 0.6657, 0], ["Pt", "4h", 0.369, 0.869, 0.5], ["In", "2b", 0, 0, 0.5]]}}, "values": {"formation_energy_eV_per_atom": -1.019, "energy_above_hull_meV_per_atom": 13, "cohesive_energy_eV_per_atom": 6.32, "band_gap_eV": 0.0, "states_at_fermi_level_per_eV_per_atom": 0.4, "unenhanced_sommerfeld_coefficient_mJ_per_K2_per_mol_of_atoms": 0.93, "density_g_per_cm3": 14.96, "volume_Å3_per_atom": 19.13, "magnetic_order": "none", "formation_energy_with_spin_orbit_eV_per_atom": -1.013, "band_gap_with_spin_orbit_eV": 0.0, "states_at_fermi_level_with_spin_orbit_per_eV_per_atom": 0.39, "dimensions_of_bonding": 3, "is_polar": false, "nearest_neighbours_Å": {"Hf–Pt": 2.74, "Pt–In": 2.96}, "neighbours": {"Hf": "6 Pt (2 at 2.74 and 4 at 2.81 Å), 4 In at 3.28 Å and 3 Hf (2 at 3.35 and 1 at 3.55 Å)", "Pt": "6 Hf (2 at 2.74 and 4 at 2.81 Å), 1 Pt at 2.80 Å and 2 In at 2.96 Å", "In": "4 Pt at 2.96 Å, 8 Hf at 3.28 Å and 2 In at 3.35 Å"}, "lowest_mixture_of_other_formulas": [{"formula": "HfPtIn", "space_group": "P-62c", "share_of_atoms": 0.6, "formation_energy_eV_per_atom": -0.865, "structure_is_by_analogy": true}, {"formula": "HfPt", "space_group": "Cmcm", "share_of_atoms": 0.4, "formation_energy_eV_per_atom": -1.221, "structure_is_from": "the Materials Project"}], "energy_above_that_mixture_meV_per_atom": -12}, "notes_on_the_results": {"notes": ["The crystal lies 13 meV per atom above another structure of this formula, one built by analogy with a form of Hf₂Pd₂In, in space group P4_2/mnm. That structure has a formation energy of −1.033 eV per atom and 19.1 Å³ per atom, and is listed with 20 atoms in its primitive cell. On its own mesh of k-points, that structure's gap is zero in r²SCAN.", "The relaxed crystal is itself among the listed phases, one built by analogy with a form of Hf₂Pd₂In.", "No lower state came from starting with parallel spins."]}, "run_times": {"relaxation_and_ground_state": ["The learned potential PET-MAD, first guess at the structure, which DFT may not use (10 atoms): 17 s on 4 vCPUs (AMD EPYC).", "r²SCAN single point, 5 runs (10 atoms): from 9 s (192 k-points, light settings) to 22 s (450 k-points) on 4 vCPUs (AMD EPYC), summing to 80 s.", "r²SCAN relaxation (10 atoms, 192 k-points, 6 steps): 30 s on 4 vCPUs (AMD EPYC).", "r²SCAN relaxation (10 atoms, 450 k-points, 5 steps): 12 s on 16 vCPUs (AMD EPYC).", "r²SCAN single point with band energies (10 atoms, 224 k-points, bands at 138 k-points): 13 s on 16 vCPUs (AMD EPYC).", "r²SCAN single point with density of states (10 atoms, 108 k-points, 864-point k-mesh for the density of states): 25 s on 4 vCPUs (AMD EPYC).", "r²SCAN+SOC single point with density of states (10 atoms, 108 k-points, 864-point k-mesh for the density of states): 26 s on 16 vCPUs (AMD EPYC).", "Together these used 24 vCPU-minutes."]}}